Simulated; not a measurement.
{"formula": "BaAu2F8", "space_group": "I422", "property": "spin–orbit splittings at the band edges", "method": {"name": "r²SCAN with spin–orbit coupling", "program": "dft", "known_error": "In our tests on 11 semiconductors with no atom heavier than tellurium, r²SCAN's split-off energies were typically 5% under the measured ones (in Carrier and Wei, arXiv:cond-mat/0403409), while its gaps are usually too narrow, and its spin splittings have had only one test against measurement (Sakano et al., arXiv:1205.3005)."}, "notes": ["The bands, and so the gap, were made self-consistent with spin–orbit coupling, with no atom moved.", "Coordinates of k are in the reciprocal axes of the conventional cell.", "The remaining notes are on the crystal's structure and ground state.", "In our tests on compounds of Rh, Ir, Pd, Pt or Au with oxygen or a halogen, the gap in r²SCAN was typically 30 to 50% narrower than HSE06's, which may itself be too wide.", "With spin–orbit coupling a gap in r²SCAN is usually too narrow, so it needn't be nearer the real one than the gap without."], "caution": "The crystal's structure or ground state is in some doubt; see the notes after the results.", "structure": {"cell": {"a": 5.823, "c": 11.927}, "sites": [["Ba", "2a", 0, 0, 0], ["Au", "4d", 0, 0.5, 0.25], ["F", "16k", 0.163, 0.3303, 0.8643]], "relaxed_in": "r²SCAN", "starting_structure": "a calculated one from the Alexandria database"}, "values": {"r²SCAN_gap_without_the_coupling_eV": 2.89, "r²SCAN_gap_with_the_coupling_eV": 2.78, "valence_top_at": "zone-boundary point k = (0, 0, 1)", "conduction_bottom_at": "zone-boundary point k = (0.5, 0.5, 0)", "valence_spin_splitting_meV": 0, "valence_spin_splitting_coefficient_α_eV_Å": "under 0.05", "conduction_spin_splitting_meV": 0, "conduction_spin_splitting_coefficient_α_eV_Å": "under 0.05"}, "ground_state": {"method": "r²SCAN", "program": "dft", "energy_above_hull_meV_per_atom": 23, "magnetic_order": "none"}, "notes_on_the_results": {"notes": ["Without the coupling, neither edge is a threefold level that lies clear of the other bands, so no split-off energy is given.", "Spins at the valence edge: the band's two branches lie within 1 meV of each other. Near the zone-boundary point k = (0, 0, 1) they have no splitting that is linear in k, or one with a coefficient under 0.05 eV Å. The fit gives about 0.042, which is too small to be resolved here.", "Spins at the conduction edge: the band's two branches lie within 1 meV of each other. Near the zone-boundary point k = (0.5, 0.5, 0) they have no splitting that is linear in k, or one with a coefficient under 0.05 eV Å. The fit gives about 0.032, which is too small to be resolved here.", "The remaining notes are on the crystal's structure and ground state.", "The crystal lies 23 meV per atom above another structure of this formula, a measured one (COD 1510360) in space group I-4."]}, "run_times": {"this_property": ["r²SCAN+SOC single point with band energies (11 atoms, 75 k-points, with a search for the band edges over many further k-points): 27 s on 16 vCPUs (AMD EPYC)."]}}